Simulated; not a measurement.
{"formula": "Ba2IrTaO6", "space_group": "Fm-3m", "property": "electric field gradients and quadrupole couplings", "method": {"name": "r²SCAN", "program": "dft", "known_error": "In our tests on 74 crystals, 83 quadrupole couplings of various elements lay typically 10% from the measured ones, and within 25% four times in five, though small ones can be far off."}, "notes": ["The gradients are for atoms at rest. Vzz is the tensor's principal value of largest size. A coupling is the size of eQVzz/h, for the isotope's tabulated quadrupole moment Q (Stone, IAEA, INDC(NDS)-0833, 2021).", "Spin–orbit coupling is left out, which can move the gradients at and beside Ir and Ta. In our tests it moved some heavy elements' by next to nothing, and Bi's in Bi₂Se₃ by over half.", "The remaining notes are on the crystal's structure and ground state.", "In our tests on compounds of Rh, Ir, Pd, Pt or Au with oxygen or a halogen, the gap in r²SCAN was typically 30 to 50% narrower than HSE06's, which may itself be too wide.", "With spin–orbit coupling a gap in r²SCAN is usually too narrow, so it needn't be nearer the real one than the gap without."], "values": {"sites": {"Ba": {"Vzz_1e21_V_per_m2": 0.0}, "Ir": {"Vzz_1e21_V_per_m2": 0.0}, "Ta": {"Vzz_1e21_V_per_m2": 0.0}, "O": {"Vzz_1e21_V_per_m2": 8.52, "asymmetry": 0.0, "Vzz_axis": "along ⟨100⟩ (along its bonds to Ir and Ta)", "isotope": "17O", "quadrupole_coupling_size_MHz": 5.28, "highest_NQR_line_MHz": 1.58}}}, "structure": {"cell": {"a": 8.116}, "sites": [["Ba", "8c", 0.25, 0.25, 0.25], ["Ir", "4a", 0, 0, 0], ["Ta", "4b", 0.5, 0.5, 0.5], ["O", "24e", 0.255, 0, 0]], "relaxed_in": "r²SCAN", "starting_structure": "a calculated one from the Alexandria database"}, "ground_state": {"method": "r²SCAN", "program": "dft", "energy_above_hull_meV_per_atom": 16, "magnetic_order": "none"}, "notes_on_the_results": {"notes": ["Among the atoms of O, Vzz lies along 3 different directions.", "By Löwdin's projections, O's p orbital along the axis of Vzz holds 1.53 electrons, and the two across it 1.72 each on average. These counts move charge from anions to cations, so they compare only between sites with like neighbours, and to about 0.03 electron. In our tests an imbalance of under 0.2 electron followed the gradient poorly."]}, "run_times": {"this_property": ["r²SCAN single point with electric field gradients (10 atoms, 7×7×7 k-mesh): 6 s on 4 vCPUs (AMD EPYC).", "r²SCAN single point (10 atoms, 7×7×7 k-mesh): 7 s on 4 vCPUs (AMD EPYC).", "Together these used 52 vCPU-seconds."]}}